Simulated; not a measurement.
{"formula": "MnOF", "space_group": "C2/m", "property": "lattice thermal conductivity", "of": {"temperature_K": 300}, "method": {"name": "the phonons' Boltzmann equation with three-phonon, four-phonon and isotope scattering but none by spins, and wave-like tunnelling between branches, on forces from r²SCAN+U", "program": "The DFT code, phono3py 4.13 and FourPhonon 1.3, with our own scripts for the force constants", "known_error": "In our test of r²SCAN near 300 K on 44 crystals that are bonded in three dimensions, it lay typically 13% above single crystals' measured values and 50% above polycrystals', and one in ten was off by a factor of 2. None of those was a metal or a magnet, or held hydrogen."}, "notes": ["The conductivity is a mean over directions, for the perfect lattice as it is at 0 K, whether or not that survives to this temperature.", "The force constants were fitted to the forces in 118 randomly displaced supercells, with Born charges found by perturbation theory with PBEsol+U, on the crystal as relaxed in that, with a U of 3.9 eV on Mn.", "The strongest bonds set the cubic forces' share, which says little of a loosely held atom.", "The carriers' medians are weighted by the heat that each mode carries, and that of the free path needn't be the product of the other two. These medians follow whichever modes still carry the heat, so more scattering can raise them.", "The carriers' speed along a direction is only its part that way, and the figures that name no direction are of the mean.", "Branches are counted from the lowest at each wavevector.", "The phonons' mesh has 2,142 wavevectors, and a listed mode's share of the heat is that of all its equivalent wavevectors together. The modes nearest Γ also stand for the longer waves that the mesh misses, so their shares, and those of the lowest frequencies, depend on the mesh.", "Tunnelling between branches is in the conductivity, and is left out of the shares of the heat and of the medians.", "The grains' walls are taken to scatter every phonon. The values by axis within one grain include tunnelling.", "The crystal is taken as perfectly ordered, and any mixing of its elements on one kind of site, as in a solid solution, would usually lower the conductivity, and greatly if their masses differ widely.", "An element's sites are numbered in the order in which the structure lists them.", "The heat capacity and the diffusivity too are the vibrations' alone.", "Wavevectors q are in the reciprocal axes of the conventional cell.", "The remaining notes are on the crystal's structure and ground state.", "In our tests on oxides, the gap in r²SCAN with a U missed measured ones by 0.5 eV on average, and was about as often too wide as too narrow.", "r²SCAN+U can choose the wrong magnetic order, or give one to a crystal that really has none.", "With a U, an order of the d orbitals can distort a crystal far more than it really does."], "caution": "The crystal's structure or ground state is in some doubt; see the notes after the results.", "structure": {"cell": {"a": 7.291, "b": 6.154, "c": 2.985, "beta": 92.3}, "sites": [["Mn", "2a", 0, 0, 0], ["Mn", "2d", 0, 0.5, 0.5], ["O", "4g", 0, 0.3028, 0], ["F", "4i", 0.1884, 0, 0.4759]], "relaxed_in": "r²SCAN+U (U = 1.7 eV on Mn)", "starting_structure": "a calculated one from the Materials Project"}, "values": {"conductivity_W_per_m_K": 16, "conductivity_by_axis_W_per_m_K": {"a": 5.4, "b": 19, "c": 23}, "isotopically_pure_conductivity_W_per_m_K": 16, "conductivity_in_100_nm_grains_W_per_m_K": 11, "conductivity_by_axis_within_one_100_nm_grain_W_per_m_K": {"a": 4.1, "b": 13, "c": 16}, "frequency_below_which_heat_is_carried_in_100_nm_grains_cm-1": {"50%": 133, "90%": 324}, "percent_of_heat_by_the_lowest_three_branches_in_100_nm_grains": 57, "lattice_thermal_diffusivity_mm2_per_s": 5.4, "isochoric_heat_capacity_MJ_per_m3_K": 2.92, "heat_carriers": {"median_free_path_nm": 29, "median_speed_km_per_s": 3.9, "median_lifetime_ps": 6.6, "percent_of_heat_capacity_that_carries_half_the_heat": 2.2}, "heat_carriers_along_the_best_direction": {"median_speed_km_per_s": 3.2, "median_lifetime_ps": 5.7, "percent_of_heat_capacity_that_carries_half_the_heat": 2.1}, "heat_carriers_along_the_worst_direction": {"median_speed_km_per_s": 2.0, "median_lifetime_ps": 5.2, "percent_of_heat_capacity_that_carries_half_the_heat": 1.4}, "frequency_below_which_heat_is_carried_cm-1": {"50%": 109, "90%": 286}, "percent_of_heat_by_frequency_cm-1": {"0 to 50": 13, "50 to 100": 32, "100 to 150": 23, "150 to 200": 12, "200 to 250": 6, "250 to 300": 5, "300 to 350": 3, "350 to 400": 2, "over 400": 4}, "percent_of_heat_by_branch": {"1": 20, "2": 28, "3": 19, "4": 11, "5": 4, "6": 2, "7 to 18": 16}, "modes_that_carry_the_most_heat": [{"branch": 3, "at": "q = (1/7, 1/9, 0)", "equivalent_wavevectors": 4, "frequency_cm-1": 61, "speed_km_per_s": 9.2, "lifetime_ps": 24, "percent_of_heat": 2.4}, {"branch": 3, "at": "q = (0, 0, 1/17)", "equivalent_wavevectors": 2, "frequency_cm-1": 52, "speed_km_per_s": 7.8, "lifetime_ps": 49, "percent_of_heat": 2.2}, {"branch": 2, "at": "q = (0, 1/9, 1/17)", "equivalent_wavevectors": 4, "frequency_cm-1": 46, "speed_km_per_s": 5.1, "lifetime_ps": 63, "percent_of_heat": 1.9}, {"branch": 2, "at": "q = (0, 0, 1/17)", "equivalent_wavevectors": 2, "frequency_cm-1": 28, "speed_km_per_s": 4.2, "lifetime_ps": 130, "percent_of_heat": 1.7}, {"branch": 3, "at": "q = (0, 1/9, 0)", "equivalent_wavevectors": 2, "frequency_cm-1": 59, "speed_km_per_s": 9.6, "lifetime_ps": 29, "percent_of_heat": 1.7}, {"branch": 3, "at": "q = (0, 1/9, 1/17)", "equivalent_wavevectors": 4, "frequency_cm-1": 74, "speed_km_per_s": 8.3, "lifetime_ps": 17, "percent_of_heat": 1.4}, {"branch": 2, "at": "q = (0, 1/9, 0)", "equivalent_wavevectors": 2, "frequency_cm-1": 25, "speed_km_per_s": 4.1, "lifetime_ps": 120, "percent_of_heat": 1.3}, {"branch": 3, "at": "q = (1/7, 1/9, −1/17)", "equivalent_wavevectors": 4, "frequency_cm-1": 75, "speed_km_per_s": 7.9, "lifetime_ps": 15, "percent_of_heat": 1.0}], "heat_capacity_weighted_anharmonic_linewidth_percent_of_frequency": 1.7, "cubic_forces_at_classical_thermal_displacements_percent_of_harmonic": 15, "four_phonon_percent_of_heat_carrying_phonons_scattering": 12, "tunnelling_percent_of_conductivity": 2}, "ground_state": {"method": "r²SCAN+U", "program": "dft", "energy_above_hull_meV_per_atom": 11, "magnetic_order": "antiferromagnetic", "kind_of_order_is_decided_in_this_method": false}, "notes_on_the_results": {"notes": ["The forces are those of the antiferromagnetic state that was calculated, at 0 K. Its spins or orbitals then have less symmetry than the crystal, so the fit averages the force constants over their domains, and misses the harmonic forces by 2.5%. Heat that the spins carry is left out, and so is their scattering of phonons. That scattering would lower the lattice's part, above all where the spins are disordered. In our test at 300 K, MnF₂, MnO and MnTe, and NiO and Fe₂O₃ with a U, came out at 0.7 to 1.4 times their measured conductivities, but Cr₂O₃ at 3.4 times.", "The conductivity would be 15% higher without four-phonon scattering, and 2% lower in the relaxation-time approximation.", "Our own correction for the longest sound waves, which phono3py's mesh samples poorly, gives 8% of the conductivity.", "By the fitted force constants, the lowest optical mode at Γ is 81 cm⁻¹, with 53% of its kinetic energy on F and 47% on O; and the lowest mode of the waves that double the cell, at the zone-boundary point q = (1, 0, 0), is 72 cm⁻¹, moving the atoms mostly along b, with 69% of its kinetic energy on Mn (35% on Mn1 and 33% on Mn2), 19% on O and 13% on F. A mode can be low because its atoms are heavy, so these shares needn't show which atom is held most loosely.", "A separate calculation of its harmonic spectrum, by frozen waves, found no imaginary mode at its own wavevectors.", "The remaining notes are on the crystal's structure and ground state.", "The crystal's relaxation began in space group Cmmm with 6 atoms in the primitive cell, and didn't keep that symmetry.", "The magnetic order is undecided, since the lowest states are too close to rank with confidence.", "In rougher runs, whose k-points may differ, another magnetic order lies only 1.2 meV per Mn above the one that is given, and has a gap in r²SCAN+U that is about 0.3 eV wider."]}, "run_times": {"this_property": ["Drawing of randomly displaced supercells: 2 s on 4 vCPUs (Intel Xeon).", "r²SCAN+U single point, 122 runs (spin-polarised): from 16 s (36 atoms, 18 k-points) to 80 s (60 atoms, 3×3×3 k-mesh) on 16 vCPUs (AMD EPYC), summing to 55 min.", "PBEsol+U single point, 4 runs (12 atoms, spin-polarised): from 6 s (36 k-points, light settings) to 8 s (64 k-points) on 4 vCPUs (AMD EPYC), summing to 27 s.", "PBEsol+U single point (12 atoms, 288 k-points, spin-polarised): 13 s on 16 vCPUs (AMD EPYC).", "PBEsol+U search for the lowest filling of the orbitals, 2 runs (12 atoms, 3×3×3 k-mesh, spin-polarised, light settings): 3 to 5 s each on 4 vCPUs (AMD EPYC).", "PBEsol+U relaxation (12 atoms, 64 k-points, spin-polarised, 6 steps): 10 s on 16 vCPUs (AMD EPYC).", "PBEsol+U single point with band energies, 3 runs (12 atoms, 288 k-points, spin-polarised): from 11 s (bands at 15 k-points) to 16 s (bands at 246 k-points) on 16 vCPUs (AMD EPYC), summing to 42 s.", "PBEsol+U DFPT permittivity and Born charges with their ground state (12 atoms, 120 k-points, further k-points of its own for the field's response, spin-polarised): 34 s on 16 vCPUs (AMD EPYC).", "phono3py and FourPhonon, phonon Boltzmann transport with three-phonon scattering and randomly sampled four-phonon processes, after a fit of force constants to given forces (6 atoms, 2,142 three-phonon q-points): 6.5 min on 16 vCPUs (AMD EPYC).", "Together these used 17 vCPU-hours."]}}